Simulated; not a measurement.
{"property": "capture of carriers at a defect's level", "host": "wurtzite AlN", "formula": "AlN", "space_group": "P6_3mc", "defect": "Zr on a site of Al next to Zr on a site of Al", "symbol": "Zr_Al–Zr_Al", "level": "(+1/0)", "series": ["Capture at the levels of Zr_Al–Zr_Al in wurtzite AlN", "Capture at the (+1/0) level of Zr_Al in wurtzite AlN, alone and with a neighbouring defect"], "method": "Every value is calculated by DFT, and not measured, in our plane-wave PAW DFT code. Each is under its method's name: the screened hybrid HSE06; DD-r²SCAN, which is r²SCAN with a share of 1/ε∞ = 0.236 of unscreened exact exchange; the middle-range hybrid HISS; or plain r²SCAN, whose gap is too narrow. The cell has 160 sites, on r²SCAN's lattice, with one mean-value k-point and smooth cutoffs centred on 480 eV (HSE06 and HISS) and 510 eV (DD-r²SCAN and r²SCAN). Each charge's start came from a search of many sites, shapes and spins in r²SCAN and HSE06, on an earlier build. HSE06 relaxed those starts. To find two states that a downhill path joins, one charge's structure is then given the other charge and relaxed. Each method relaxed both states at those spins, and followed each along the line through the minima, with closed shells kept unpolarised. Lower electronic states were searched for at both minima's structures, and not at the other points. The points take a looser SCF tolerance than the default, which moved a test's energy by under 0.2 meV. Where the carrier leaves its orbital on the defect, the difference of the two curves is extended as a straight line. Levels have Kumagai and Oba's correction (Phys. Rev. B 89, 195205), and count from that method's own band edges. The ions beyond the cell are added, as a second vibration that a point charge displaces, to the relaxation energies, Huang–Rhys factors, light, barriers and cross-sections. Cross-sections follow Alkauskas, Yan and Van de Walle (Phys. Rev. B 90, 075202), on each method's anharmonic curves. All take HSE06's electron–phonon coupling with the bands within 26 meV of the edge, uncorrected for the cell's charge, and a point charge's Sommerfeld factor at HSE06's harmonic mean mass. That analysis is by our own code. There is no spin–orbit coupling, dispersion term, vibrational entropy or narrowing of the gap by vibrations.", "lab_check": {"result": "This kind missed most of the marks that were set before it was compared with measurements. Only its levels passed. The figures are HSE06's, mostly for Si, Ge and GaN, and no gate oxide or silicon nitride was checked.", "levels": "Passed in HSE06 and DD-r²SCAN, and missed in the other two. 55 of 57 were found, and missed by 0.13 eV on average (10% of the gap), and by up to 0.67. DD-r²SCAN's missed by 0.13, HISS's by 0.18 and r²SCAN's by 0.28. Differences within a host missed by 0.14 eV, which is 90% of their mean size, though those over 0.2 eV had the right sign in 93% of pairs. The only three in oxides (Ga₂O₃ and ZnO) were all about 0.4 eV too shallow (34 to 71% of their depth). HSE06's gaps of GaN and AlN are 8% too narrow, and the other hybrids' 5 to 16% too wide. Oxides' gaps may be further off.", "relaxation_energies": "Missed. 20 were too large by 0.17 eV on average (53% of the measured mean), as an offset and not a factor, and the other hybrids' were larger still. In GaN about 0.07 eV of that comes from how the measured ones are defined. Changes within a host were good to 28%, and those over 0.1 eV had the right sign in 96% of pairs. Ten phonon energies were 37% too low, largely as they leave out the ions beyond the cell.", "light": "Missed. All 16 energies were too low, by 0.45 eV on average (17%; DD-r²SCAN's missed by 12% and HISS's by 11%) and by up to 1.3 in ZnO, though changes over 0.2 eV within a host all had the right sign. Ten widths in GaN were within 11% on average, but their order was unreliable.", "cross_sections": "Missed badly. 30 of 44 got a value. The 16 that release under three times their relaxation energy were off by a median factor of 10, and by up to 10⁵. The other 14 were off by a median factor of about 6,000, and by up to 10¹⁰ or more, nearly all too low, as were all 7 at attractive centres.", "barriers": "Missed. The cross-sections' own had a value for only 11, which missed by 0.02 eV on average, or as much as their size. Of the 16 classical barriers on the curves, 8 were under 0.1 eV, and the rest were 0.12 to 2.3 eV. So a high barrier or a small cross-section here doesn't show that the real capture is slow."}, "known_error": "A random sample, of 69 levels of 25 defects, was repeated in HSE06 in a cell about twice as large, at one k-point. In gaps over 2 eV the levels moved by 0.3% of the gap on average, the relaxation energies by 1.5% of their mean and the barriers by 5% of theirs. In narrower gaps those were 1.3%, 7% and 27%, the last mostly in a few cases. Cross-sections typically moved under twofold, but at worst by over 10⁵ (in Ge). By the later, fuller set of those repeats, about one in nine distances between the minima, and one in seven Huang–Rhys factors, moved by 10% or more. Searching 26 crossings in all coordinates changed their barriers by about 20% of their mean, and lowered 5 by over 0.1 eV. In a small cell, VASP's HSE06 repeated 172 sums of the two relaxation energies to 0.3% of their mean in the wider gaps, and to 0.5% in the narrower. In one more it ended in another electronic state, and was 55% higher. A barrier that rests on an extended curve is rough. Searching 61 defects again, with three times the random moves, found a lower state at 7 of their 183 stable charges (4%).", "definitions": "Q is the mass-weighted distance along the straight line from the higher charge's minimum (x = 0) to the lower's (x = 1). A charge's relaxation energy is its energy at the other's structure above its own minimum. Its phonon energy is from the cell's curvature along Q about that minimum, and its Huang–Rhys factor counts the phonons in its relaxation. A barrier on the curves is the least classical energy at which the two states meet, with the carrier at its band's edge. Tunnelling or a crossing off the line can make a real activation energy far lower, and a repulsive centre's field adds to it. Marcus's is (released − λ)²/4λ, for the mean relaxation energy λ, where the two are within twofold. A capture is inverted if it releases more than the final charge's relaxation energy. Light's energies are vertical ones, between the level and that band's edge. They're given where they lie in the gap and both charges keep the carrier on the defect, and don't show that it glows. A width is at half height, for a Gaussian. It takes one vibration along the line for all those in the cell, and so is narrower than they would give wherever soft and stiff ones both take part. A cross-section is for direct capture by many phonons alone, into one final structure, and is the coefficient over √(3kT/m), with the density-of-states mass. It leaves out capture through excited or hydrogen-like states, other vibrations, Auger capture and light, so a real one can be far larger. The carrier is taken to be in its band, though many oxides trap holes by themselves. A host's atom between the sites, with an empty site beside it, has sometimes just swung aside by about 1 Å, with its bonds whole. A small v is a vacancy.", "notes_with_values_in_HSE06_unless_they_name_another_method": ["Some of these results are doubtful; see the notes after them."], "band_gap_eV": {"HSE06": 5.59, "DD-r²SCAN": 6.65, "HISS": 6.62, "r²SCAN": 4.91}, "level_above_valence_band_eV": {"HSE06": 4.04, "DD-r²SCAN": 4.53, "HISS": 4.55, "r²SCAN": 3.45}, "distance_between_the_minima_u½Å": {"HSE06": 1.93, "DD-r²SCAN": 1.98, "HISS": 1.98, "r²SCAN": 1.9}, "longest_move_of_an_atom_Å": {"HSE06": 0.18, "DD-r²SCAN": 0.18, "HISS": 0.18, "r²SCAN": 0.17}, "part_of_each_relaxation_energy_from_ions_beyond_the_cell_eV": 0.2, "states": [{"charge": 1, "net_spin_μB": 1, "structure_in_HSE06": "One Zr lies on a 4-fold site of Al, with 5 N at 2.04 to 2.91 Å. One Zr lies on a 4-fold site of Al, with 5 N at 2.04 to 2.84 Å. Those two atoms are 3.04 Å apart.", "relaxation_energy_eV": {"HSE06": 0.76, "DD-r²SCAN": 0.81, "HISS": 0.83, "r²SCAN": 0.75}, "phonon_energy_meV": {"HSE06": 35, "DD-r²SCAN": 36, "HISS": 36, "r²SCAN": 35}, "Huang_Rhys_factor": {"HSE06": 18.0, "DD-r²SCAN": 19.0, "HISS": 19.0, "r²SCAN": 18.0}}, {"charge": 0, "net_spin_μB": 2, "structure_in_HSE06": "One Zr lies 0.35 Å from a 4-fold site of Al, with 5 N at 2.08 to 2.77 Å. One Zr lies on a 4-fold site of Al, with 5 N at 2.07 to 2.82 Å. Those two atoms are 2.85 Å apart.", "relaxation_energy_eV": {"HSE06": 0.75, "DD-r²SCAN": 0.81, "HISS": 0.82, "r²SCAN": 0.75}, "phonon_energy_meV": {"HSE06": 37, "DD-r²SCAN": 37, "HISS": 38, "r²SCAN": 37}, "Huang_Rhys_factor": {"HSE06": 17.0, "DD-r²SCAN": 18.0, "HISS": 18.0, "r²SCAN": 17.0}}], "electron_capture": {"reaction": "Zr_Al–Zr_Al(+1) + e⁻ → Zr_Al–Zr_Al(0)", "centre": "attractive", "energy_released_eV": {"HSE06": 1.55, "DD-r²SCAN": 2.12, "HISS": 2.07, "r²SCAN": 1.46}, "barrier_rests_on_an_extended_curve_in": "HSE06, DD-r²SCAN and HISS", "Marcus's_barrier_eV": {"HSE06": 0.21, "DD-r²SCAN": 0.52, "HISS": 0.47, "r²SCAN": 0.17}, "emitted_light_eV": {"HSE06": 0.8, "DD-r²SCAN": 1.3, "HISS": 1.24, "r²SCAN": 0.71}, "its_width_at_0_K_eV": {"HSE06": 0.48, "DD-r²SCAN": 0.49, "HISS": 0.49, "r²SCAN": 0.48}, "absorbed_light_that_frees_the_carrier_eV": {"HSE06": 2.31, "DD-r²SCAN": 2.93, "HISS": 2.89, "r²SCAN": 2.21}, "doubts_on_the_cross_section": "The coupling along the line is very weak, as it is where symmetry forbids it, so other vibrations, or a band just past the edge, may carry the capture. An attractive centre often captures much faster through its hydrogen-like states.", "direct_multiphonon_cross_section_at_300_K_cm²": {"HSE06": 1.9e-18, "DD-r²SCAN": 5.6e-21, "HISS": 1.3e-20, "r²SCAN": 4.3e-18}, "its_range_among_the_hybrids_in_decades": 2.5, "in_HSE06": {"coupling_eV_per_u½Å": 0.0017, "coupling_taken_at": "Zr_Al–Zr_Al(0)", "Sommerfeld_factor_at_300_K": 11.0, "coefficient_at_300_K_cm³_per_s": 4e-11, "cross_section_cm²": {"150 K": 1.9e-18, "450 K": 2.6e-18}, "its_activation_energy_near_300_K_eV": 0.01}}, "hole_capture": {"reaction": "Zr_Al–Zr_Al(0) + h⁺ → Zr_Al–Zr_Al(+1)", "centre": "neutral", "energy_released_eV": {"HSE06": 4.04, "DD-r²SCAN": 4.53, "HISS": 4.55, "r²SCAN": 3.45}, "barrier_rests_on_an_extended_curve_in": "r²SCAN", "barrier_on_the_curves_eV": {"HSE06": "over 2.5", "DD-r²SCAN": "over 2.5", "HISS": "over 2.5", "r²SCAN": "over 2.5"}, "Marcus's_barrier_eV": {"HSE06": "over 2.5", "DD-r²SCAN": "over 2.5", "HISS": "over 2.5", "r²SCAN": 2.44}, "emitted_light_eV": {"HSE06": 3.28, "DD-r²SCAN": 3.72, "HISS": 3.72, "r²SCAN": 2.7}, "its_width_at_0_K_eV": {"HSE06": 0.49, "DD-r²SCAN": 0.5, "HISS": 0.5, "r²SCAN": 0.48}, "absorbed_light_that_frees_the_carrier_eV": {"HSE06": 4.8, "DD-r²SCAN": 5.34, "HISS": 5.38, "r²SCAN": 4.2}, "doubts_on_the_cross_section": "In HSE06 the capture releases over three times its relaxation energy, where one vibration gives far too little, and other routes usually take over. The coupling along the line is very weak, as it is where symmetry forbids it, so other vibrations, or a band just past the edge, may carry the capture.", "direct_multiphonon_cross_section_at_300_K_cm²": {"HSE06": "under 1e-24", "DD-r²SCAN": "under 1e-24", "HISS": "under 1e-24", "r²SCAN": "under 1e-24"}, "in_HSE06": {"coupling_eV_per_u½Å": 0.0008, "coupling_taken_at": "Zr_Al–Zr_Al(+1)", "Sommerfeld_factor_at_300_K": 1.0}}, "agreement_between_methods": {"the_level_lies": {"in the gap's upper half": "HSE06, DD-r²SCAN, HISS and r²SCAN"}, "the_lower_barrier_on_the_curves_is": {"the electron's": "HSE06, DD-r²SCAN, HISS and r²SCAN"}, "the_electron's_capture_is": {"inverted": "HSE06, DD-r²SCAN, HISS and r²SCAN"}, "the_hole's_capture_is": {"inverted": "HSE06, DD-r²SCAN, HISS and r²SCAN"}, "range_of_λ_among_the_hybrids_as_percent_of_its_mean": 8}, "atoms_in_HSE06": {"orbital_that_takes_the_carrier": "By Löwdin's projections at x = 0.5 and one k-point, which can make like atoms differ, it has 42% on Zr1 (mostly d) and 22% on Zr2 (mostly d), and 2% on the half of the atoms that is furthest from the defect.", "bonds_and_near_distances_that_change_most_Å_from_+1_to_0": ["Zr1–Zr2 3.04 → 2.85", "N6–Zr1 2.909 → 2.770", "N7–Zr1 2.132 → 2.250", "N3–Zr1 2.044 → 2.098", "N1–Zr1 2.040 → 2.090", "N5–Zr2 2.115 → 2.153", "N3–Al1 1.884 → 1.848"], "columns": "atom | place at x = 0, in Å from the defect's middle | move to x = 1, in Å | moments at x = 0 and 1, in μB | Bader charges likewise", "nearest_atoms": ["Zr1 | -0.80 -0.46 1.21 | 0.07 0.04 -0.16 | 0.31 0.68 | 2.17 1.90", "Zr2 | 0.80 0.46 -1.21 | -0.03 -0.01 0.00 | 0.35 0.58 | 2.13 1.96", "N1 | -2.50 0.56 0.74 | -0.05 0.00 0.01 | 0.01 0.04 | -2.29 -2.34", "N2 | 2.48 -0.56 -1.73 | 0.02 -0.01 0.01 | 0.01 0.02 | -2.28 -2.32", "N3 | -0.77 -2.45 0.74 | -0.03 -0.04 0.01 | 0.01 0.04 | -2.29 -2.34", "N4 | 0.76 2.44 -1.73 | 0.00 0.02 0.01 | 0.01 0.02 | -2.28 -2.32", "N5 | 0.99 0.57 0.89 | 0.08 0.05 0.02 | 0.06 0.08 | -2.16 -2.19", "N6 | -0.98 -0.57 -1.69 | -0.04 -0.02 -0.01 | 0.05 0.06 | -2.33 -2.36", "N7 | -0.77 -0.45 3.34 | 0.01 0.01 -0.04 | 0.02 0.03 | -2.31 -2.36", "Al1 | -2.36 -3.21 1.40 | 0.00 0.00 0.01 | 0.00 0.01 | 2.48 2.48"]}, "curves_in_HSE06": {"columns": "x | Q in u½Å | the cell's energy in eV above its own minimum, of Zr_Al–Zr_Al(+1) | of Zr_Al–Zr_Al(0). Brackets mark a point that the curve leaves out, as one charge's electrons are changing their state there or before it, and a dash one that wasn't obtained.", "points": ["-2.40 | -4.63 | 2.590 | –", "-1.68 | -3.25 | 1.366 | –", "-1.07 | -2.07 | 0.586 | (2.024)", "-0.51 | -0.97 | 0.135 | 1.201", "0.00 | 0.00 | 0.000 | 0.555", "0.25 | 0.48 | 0.034 | 0.318", "0.50 | 0.96 | 0.138 | 0.144", "0.75 | 1.45 | 0.313 | 0.037", "1.00 | 1.93 | 0.562 | 0.000", "1.49 | 2.88 | 1.270 | 0.148", "1.99 | 3.83 | 2.285 | 0.610", "2.48 | 4.79 | 3.611 | 1.408", "2.99 | 5.78 | 5.312 | 2.608"]}, "host_crystal": {"primitive_cell_Å": ["3.1071 0.0000 0.0000", "-1.5536 2.6908 0.0000", "0.0000 0.0000 4.9789"], "supercell_matrix": [[-4, 0, 0], [1, -2, 2], [2, 5, 0]], "nearest_image_Å": 12.4, "means_over_directions_in_r²SCAN": {"optical_permittivity": 4.24, "static_permittivity": 8.23, "mean_longitudinal_optical_phonon_meV": 113}, "masses_of_one_band_and_valley_in_HSE06": {"electron": {"density_of_states": 0.3, "harmonic_mean": 0.3}, "hole": {"density_of_states": 1.6, "harmonic_mean": 0.64}}}, "notes_on_the_results": {"notes_with_values_in_HSE06_unless_they_name_another_method": ["In the search for starts Zr_Al–Zr_Al(0) had another spin within 0.1 eV, so its spin is undecided."]}, "run_times": ["HSE06 relaxation and search for lower electronic states in our DFT code, 3 runs (160 atoms): 21 to 23 s each on one H100.", "HSE06 in our DFT code: both charges' relaxations, the points of both curves, and the searches for lower electronic states (160 atoms): 156 s on one H100.", "HSE06 relaxation of the perfect supercell, and band edges in the primitive cell, in our DFT code (160 atoms): 16 s on one H200.", "HSE06 electron–phonon couplings with the band edges in our DFT code (160 atoms): 98 s on one H100.", "DD-r²SCAN in our DFT code: both charges' relaxations, the points of both curves, and the searches for lower electronic states (160 atoms): 197 s on one H100.", "DD-r²SCAN relaxation of the perfect supercell, and band edges in the primitive cell, in our DFT code (160 atoms): 17 s on one H200.", "HISS in our DFT code: both charges' relaxations, the points of both curves, and the searches for lower electronic states (160 atoms): 271 s on one H100.", "HISS relaxation of the perfect supercell, and band edges in the primitive cell, in our DFT code (160 atoms): 34 s on one H200.", "r²SCAN in our DFT code: both charges' relaxations, the points of both curves, and the searches for lower electronic states (160 atoms): 510 s on 32 vCPUs (Intel Xeon 6975P-C).", "r²SCAN relaxation of the perfect supercell, and band edges in the primitive cell, in our DFT code (160 atoms): 12 s on one H200."]}